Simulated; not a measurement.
{"formula": "La3SbO7", "space_group": "Cmcm", "property": "lattice thermal conductivity", "of": {"temperature_K": 600}, "method": {"name": "the phonons' Boltzmann equation with three-phonon, four-phonon and isotope scattering, and wave-like tunnelling between branches, on forces from r²SCAN", "program": "The DFT code, phono3py 4.13 and FourPhonon 1.3, with our own scripts for the force constants", "known_error": "In our tests near 300 K, some in PBEsol, crystals that were too anharmonic for this method or had imaginary modes came out at 0.3 to 4 times the measured value."}, "notes": ["The crystal is taken as perfectly ordered, and any mixing of its elements on one kind of site, as in a solid solution, would usually lower the conductivity, and greatly if their masses differ widely.", "An element's sites are numbered in the order in which the structure lists them.", "Wavevectors q are in the reciprocal axes of the conventional cell.", "The values leave out spin–orbit coupling.", "The remaining notes are on the crystal's structure and ground state.", "A crystal with this formula and space group has been made, but this one began from another, predicted structure, and needn't have the same arrangement of atoms.", "The gap in r²SCAN is typically 20 to 30% too narrow, by our tests."], "caution": "Some of these results are doubtful; see the notes after them.", "values": {"conductivity_W_per_m_K": null}, "structure": {"cell": {"a": 7.762, "b": 11.089, "c": 7.835}, "sites": [["La", "4a", 0, 0, 0], ["La", "8g", 0.2357, 0.2648, 0.25], ["Sb", "4b", 0, 0.5, 0], ["O", "4c", 0, 0.1335, 0.25], ["O", "4c", 0, 0.4447, 0.25], ["O", "4c", 0, 0.8717, 0.25], ["O", "16h", 0.1873, 0.3791, 0.5266]], "relaxed_in": "r²SCAN", "starting_structure": "a calculated one from the Alexandria database"}, "ground_state": {"method": "r²SCAN", "program": "dft", "energy_above_hull_meV_per_atom": 5, "magnetic_order": "none"}, "notes_on_the_results": {"notes": ["The conductivity isn't settled, since at 600 K the calculated widths of its phonons are on average 10.5% of their frequencies, and we trust this perturbation theory only up to 8%. The fitted force constants give no imaginary phonon.", "The solution itself came to 1.61 W/(m K), as a mean over directions. That and the figures below may be far off, and count as no values. In our tests, crystals that were too anharmonic mostly came out at 0.4 to 0.9 times their measured conductivities, but CuI at 4 times. The force constants were fitted to the forces in 64 randomly displaced supercells, with Born charges found by perturbation theory with r²SCAN.", "By direction, the solution came to 1.24 W/(m K) along a, 1.43 along b and 2.14 along c.", "The heat capacity is 2.56 MJ/(m³ K). In displacements as large as classical thermal motion's, the cubic forces are 20% of the harmonic ones. The strongest bonds set that figure, which says little of a loosely held atom. Over all the modes, most of which carry little heat, the phonons' widths are on average 10.5% of their frequencies. Four-phonon collisions make 26% of the scattering of those that carry the heat.", "Half of the heat is carried by phonons below 67 cm⁻¹, and nine tenths below 386, in a spectrum that reaches 706. Half is carried by free paths of over 5.4 nm, in modes that hold 0.65% of the heat capacity. Half is carried by phonons that are faster than 3.0 km/s, and half by those that live longer than 1.7 ps. These medians follow whichever modes still carry the heat, so more scattering can raise them.", "By frequency, in steps of 100 cm⁻¹ from zero, the shares of the heat are 62, 17, 6, 7, 2 and 4%, with 3% above 600. By branch, counted from the lowest at each wavevector, the first 6 carry 11, 27, 4, 9, 4 and 4%, and the other 60 together 41%.", "These are the 8 modes with the largest shares of the heat on this mesh of 250 wavevectors, each with its number of equivalent wavevectors, its frequency, speed and lifetime, and their joint share: branch 4 at q = (0, 0, 1/5), ×2, 53 cm⁻¹, 6.1 km/s, 9.8 ps, 7.6%; branch 2 at q = (1/5, 1/5, 0), ×4, 35 cm⁻¹, 3.1 km/s, 17 ps, 5.3%; branch 2 at q = (0, 1/5, 1/5), ×4, 33 cm⁻¹, 3.1 km/s, 16 ps, 4.9%; branch 2 at q = (0, 1/5, 0), ×2, 22 cm⁻¹, 3.7 km/s, 27 ps, 4.6%; branch 2 at q = (0, 0, 1/5), ×2, 32 cm⁻¹, 3.6 km/s, 12 ps, 3.4%; branch 1 at q = (1/5, 0, 0), ×2, 27 cm⁻¹, 3.1 km/s, 15 ps, 3.1%; branch 2 at q = (1/5, 0, 0), ×2, 28 cm⁻¹, 3.1 km/s, 10 ps, 2.2%; branch 1 at q = (0, 1/5, 0), ×2, 19 cm⁻¹, 3.2 km/s, 16 ps, 2.1%. The modes nearest Γ also stand for the longer waves that the mesh misses, so their shares, and those of the lowest frequencies, depend on the mesh. The four-phonon rates are sampled at random, so the lifetime and share of a mode that is scattered mostly that way can be far off.", "It would be 46% higher without four-phonon scattering, the same with one isotope of each element, and the same by relaxation times. Tunnelling between modes gives 38% of it, or 0.62 W/(m K), which is left out of the shares of the heat above. Our own correction for the longest sound waves, which phono3py's mesh samples poorly, gives 10% of the conductivity. In grains of 100 nm, whose walls scatter every phonon, it is 1.44 W/(m K), or 89% as much. That includes 0.62 W/(m K) of tunnelling, which was calculated again with the walls' scattering added to the modes' widths. Of the heat in those grains, tunnelling aside, half is carried below 91 cm⁻¹ and nine tenths below 450, and the lowest three branches carry 35%. With tunnelling, the conductivity within such a grain is 1.13 W/(m K) along a, 1.28 along b and 1.89 along c. Tunnelling isn't calculated again for the mean values without four-phonon scattering and with one isotope of each element, but is held at 0.62 W/(m K).", "By the fitted force constants, the lowest optical mode at Γ is 46 cm⁻¹, with 85% of its kinetic energy on La (58% on La1 and 27% on La2); and the lowest mode of the waves that double the cell, at q = (0, 0, 1/2), is 50 cm⁻¹, moving the atoms mostly along a, with 96% of its kinetic energy on La (81% on La1 and 15% on La2). A mode can be low because its atoms are heavy, so these shares needn't show which atom is held most loosely.", "At 600 K its phonons are strongly damped. Heat then also shifts their frequencies, which is left out, and can change the value by a third or more.", "A separate calculation of its harmonic spectrum, by frozen waves, found no imaginary mode at its own wavevectors.", "The remaining notes are on the crystal's structure and ground state.", "The crystal lies 5 meV per atom above another structure of this formula, one from the Materials Project in space group Cmcm too but with its atoms arranged differently."]}, "run_times": {"this_property": ["Drawing of randomly displaced supercells: 2 s on 4 vCPUs (AMD EPYC).", "r²SCAN single point, 66 runs: from 8 s (66 atoms, 4 k-points) to 40 s (110 atoms, 2×2×2 k-mesh) on 16 vCPUs (AMD EPYC), summing to 20 min.", "r²SCAN single point, 2 runs (88 atoms, 2 k-points): 19 to 26 s each on 4 vCPUs (AMD EPYC).", "r²SCAN DFPT permittivity and Born charges with their ground state (22 atoms, 36 k-points, further k-points of its own for the field's response): 16 s on 16 vCPUs (AMD EPYC).", "phono3py and FourPhonon, phonon Boltzmann transport with three-phonon scattering and randomly sampled four-phonon processes, after a fit of force constants to given forces (22 atoms, 250 three-phonon q-points): 5.0 min on 16 vCPUs (AMD EPYC).", "Together these used 6.9 vCPU-hours."]}}